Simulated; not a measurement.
{"formula": "Zr2TaSe6", "space_group": "C2/m", "property": "relaxed structure and formation energy", "method": {"name": "r²SCAN+rVV10", "program": "dft", "known_error": "On layered crystals in our tests, it missed measured formation enthalpies by 0.08 eV per atom and volumes by 1.9% on average. Its competing phases and elements may have used any of our builds. Put on one zero, their energies agreed within 0.13 meV per atom in nine of ten, but about one magnetic run in fifty ended in another state."}, "notes": ["A learned potential took the relaxation's first steps, and DFT finished it. No distortion of lower symmetry was looked for, except any that an order of spins or orbitals brings, so the crystal may be unstable against one.", "The values with spin–orbit coupling rest on a further run, with no atom moved. All the others leave it out.", "The hull is built from a list of measured and predicted phases of these elements, in the same method. Most of those were relaxed by a learned potential and then loosely by DFT, which in a few left the potential's cell as it was.", "In our tests the cohesive energies of 22 transition metals missed by 0.4 eV per atom on average, and a compound carries its elements' errors in proportion.", "The states at the Fermi level are averaged over about 0.1 eV.", "A label such as Se1 counts that element's sites, in the structure's order.", "The formation energy is relative to ω-Zr (lower in r²SCAN+rVV10 than its usual form), bcc Ta and trigonal Se.", "Our list of phases has no other structure of this formula, so none was compared."], "values": {"formation_energy_eV_per_atom": -1.318, "energy_above_hull_meV_per_atom": 41, "cohesive_energy_eV_per_atom": 5.38, "band_gap_eV": 0.0, "states_at_fermi_level_per_eV_per_atom": 0.31, "unenhanced_sommerfeld_coefficient_mJ_per_K2_per_mol_of_atoms": 0.73, "density_g_per_cm3": 6.21, "volume_Å3_per_atom": 24.87, "magnetic_order": "none", "formation_energy_with_spin_orbit_eV_per_atom": -1.317, "band_gap_with_spin_orbit_eV": 0.0, "states_at_fermi_level_with_spin_orbit_per_eV_per_atom": 0.31, "dimensions_of_bonding": 2, "is_polar": false, "nearest_neighbours_Å": {"Ta–Se": 2.59, "Zr–Se": 2.67}, "neighbours": {"Zr": "6 Se (2 at 2.67 and 4 at 2.69 Å) [ZrSe₆ octahedron, angles 86 to 94°]", "Ta": "6 Se (2 at 2.59 and 4 at 2.61 Å) [TaSe₆ octahedron, angles 86 to 94°]", "Se1": "1 Ta at 2.59 Å and 2 Zr at 2.69 Å", "Se2": "3 Zr (2 at 2.67 and 1 at 2.69 Å)", "Se3": "2 Ta at 2.61 Å and 1 Zr at 2.69 Å"}, "shortest_distances_of_other_pairs_Å": {"Zr–Ta": 3.67, "Zr–Zr": 3.67, "Ta–Ta": 3.67}, "lowest_mixture_of_other_formulas": [{"formula": "ZrSe2", "space_group": "P-3m1", "share_of_atoms": 0.667, "formation_energy_eV_per_atom": -1.57, "structure_is_from": "the Materials Project"}, {"formula": "TaSe2", "space_group": "P6_3/mmc", "share_of_atoms": 0.333, "formation_energy_eV_per_atom": -0.938, "structure_is_from": "the Materials Project"}], "energy_above_that_mixture_meV_per_atom": 41}, "structure": {"cell": {"a": 16.545, "b": 3.672, "c": 7.676, "beta": 106.25}, "sites": [["Zr", "4i", 0.3345, 0, 0.6677], ["Ta", "2a", 0, 0, 0], ["Se", "4i", 0.1628, 0, 0.0746], ["Se", "4i", 0.1654, 0, 0.5855], ["Se", "4i", 0.4962, 0, 0.24]], "relaxed_in": "r²SCAN+rVV10", "before_relaxation": {"source": "a calculated one from the Alexandria database", "space_group": "C2/m", "cell": {"a": 17.347, "b": 3.682, "c": 8.12, "beta": 110.32}, "sites": [["Zr", "4i", 0.3341, 0, 0.6676], ["Ta", "2a", 0, 0, 0], ["Se", "4i", 0.1599, 0, 0.0837], ["Se", "4i", 0.1684, 0, 0.577], ["Se", "4i", 0.499, 0, 0.2303]]}}, "notes_on_the_results": {"notes": ["Through its 6 Se, Zr shares edges with 4 Zr and 2 Ta. Through its 6 Se, Ta shares edges with 4 Zr and 2 Ta.", "The strongest bonds, judged by their lengths, form layers, and the shortest contact between those is Se–Se at 3.77 Å.", "No lower state came from starting with parallel or opposed spins."]}, "run_times": {"relaxation_and_ground_state": ["The learned potential PET-MAD, first guess at the structure, which DFT may not use (9 atoms): 11 s on 4 vCPUs (AMD EPYC).", "r²SCAN+rVV10 single point, 3 runs (9 atoms): from 13 s (36 k-points, spin-polarised) to 14 s (192 k-points, light settings) on 4 vCPUs (AMD EPYC), summing to 41 s.", "r²SCAN+rVV10 single point, 7 runs (spin-polarised, light settings): from 9 s (9 atoms, 160 k-points) to 56 s (18 atoms, 96 k-points) on 16 vCPUs (AMD EPYC), summing to 2.8 min.", "r²SCAN+rVV10 relaxation, 2 runs (9 atoms): 16 s (160 k-points, 7 steps) and 22 s (441 k-points, 4 steps) on 16 vCPUs (AMD EPYC).", "r²SCAN+rVV10 single point with band energies (9 atoms, 225 k-points, bands at 282 k-points): 13 s on 16 vCPUs (AMD EPYC).", "r²SCAN+rVV10 single point with density of states (9 atoms, 96 k-points, 768-point k-mesh for the density of states): 16 s on 16 vCPUs (AMD EPYC).", "r²SCAN+rVV10+SOC single point with density of states (9 atoms, 96 k-points, 768-point k-mesh for the density of states): 40 s on 16 vCPUs (AMD EPYC).", "Together these used 76 vCPU-minutes."]}}